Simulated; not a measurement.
{"formula": "Sr2PdSn8", "space_group": "P4/mmm", "property": "relaxed structure and formation energy", "method": {"name": "r²SCAN", "program": "dft", "known_error": "On alloys and other crystals with few anions or none in our tests, it missed measured formation enthalpies by 0.05 eV per atom and volumes by 1.5% on average. Its competing phases and elements may have used any of our builds. Put on one zero, their energies agreed within 0.13 meV per atom in nine of ten, but about one magnetic run in fifty ended in another state."}, "notes": ["A learned potential took the relaxation's first steps, and DFT finished it. No distortion of lower symmetry was looked for, except any that an order of spins or orbitals brings, so the crystal may be unstable against one.", "The values with spin–orbit coupling rest on a further run, with no atom moved. All the others leave it out.", "The hull is built from a list of measured and predicted phases of these elements, in the same method. Most of those were relaxed by a learned potential and then loosely by DFT, which in a few left the potential's cell as it was.", "In our tests the cohesive energies of 22 transition metals missed by 0.4 eV per atom on average, and a compound carries its elements' errors in proportion.", "The states at the Fermi level are averaged over about 0.1 eV.", "A label such as Sn1 counts that element's sites, in the structure's order.", "The formation energy is relative to fcc Sr (ferromagnetic in r²SCAN, unlike the real metal; the moments lower that metal by about 8 meV per Sr atom), fcc Pd (ferromagnetic in r²SCAN, unlike the real metal; the moments lower that metal by about 10 meV per Pd atom) and grey Sn.", "Our list of phases has no other structure of this formula, so none was compared.", "r²SCAN puts grey tin, the reference for Sn, about 0.1 eV per atom too far below white tin, the metal (against the real difference in Mehl et al., arXiv:2010.07168). So a metal's formation energy can be about 0.1 eV too high for each Sn atom, as our fit to measured intermetallics also finds, with a wide scatter. That changes its energy above the hull only where elemental Sn is a competing phase."], "values": {"formation_energy_eV_per_atom": -0.329, "energy_above_hull_meV_per_atom": 105, "cohesive_energy_eV_per_atom": 3.4, "band_gap_eV": 0.0, "states_at_fermi_level_per_eV_per_atom": 0.36, "unenhanced_sommerfeld_coefficient_mJ_per_K2_per_mol_of_atoms": 0.84, "density_g_per_cm3": 6.91, "volume_Å3_per_atom": 26.9, "magnetic_order": "none", "formation_energy_with_spin_orbit_eV_per_atom": -0.327, "band_gap_with_spin_orbit_eV": 0.0, "states_at_fermi_level_with_spin_orbit_per_eV_per_atom": 0.37, "dimensions_of_bonding": 3, "is_polar": false, "nearest_neighbours_Å": {"Pd–Sn": 2.86, "Sn–Sn": 3.04, "Sr–Sn": 3.4}, "neighbours": {"Sr": "12 Sn (4 at 3.40 and 8 at 3.42 Å)", "Pd": "8 Sn at 2.86 Å [cube]", "Sn1": "8 Sn (4 at 3.42 and 4 at 3.43 Å) and 4 Sr at 3.42 Å", "Sn2": "8 Sn (4 at 3.39 and 4 at 3.43 Å) and 4 Sr at 3.42 Å", "Sn3": "2 Pd at 2.86 Å, 7 Sn (1 at 3.04, 2 at 3.39 and 4 at 3.42 Å) and 2 Sr at 3.40 Å"}, "shortest_distances_of_other_pairs_Å": {"Sr–Pd": 3.91}, "lowest_mixture_of_other_formulas": [{"formula": "SrPdSn3", "space_group": "I4mm", "share_of_atoms": 0.455, "formation_energy_eV_per_atom": -0.591, "structure_is_from": "the Materials Project"}, {"formula": "SrSn2", "space_group": "P6_3mc", "share_of_atoms": 0.273, "formation_energy_eV_per_atom": -0.604, "structure_is_by_analogy": true}, {"formula": "Sn", "share_of_atoms": 0.273}], "energy_above_that_mixture_meV_per_atom": 105}, "structure": {"cell": {"a": 4.836, "c": 12.653}, "sites": [["Sr", "2g", 0, 0, 0.3089], ["Pd", "1a", 0, 0, 0], ["Sn", "2e", 0, 0.5, 0.5], ["Sn", "2h", 0.5, 0.5, 0.3082], ["Sn", "4i", 0, 0.5, 0.1201]], "relaxed_in": "r²SCAN", "before_relaxation": {"source": "a calculated one from the Alexandria database", "space_group": "P4/mmm", "cell": {"a": 4.847, "c": 12.823}, "sites": [["Sr", "2g", 0, 0, 0.3084], ["Pd", "1a", 0, 0, 0], ["Sn", "2e", 0, 0.5, 0.5], ["Sn", "2h", 0.5, 0.5, 0.3115], ["Sn", "4i", 0, 0.5, 0.1203]]}}, "notes_on_the_results": {"notes": ["The relaxed crystal is itself among the listed phases, one from Alexandria.", "No lower state came from starting with parallel or opposed spins."]}, "run_times": {"relaxation_and_ground_state": ["The learned potential PET-MAD, first guess at the structure, which DFT may not use (11 atoms): 15 s on 4 vCPUs (AMD EPYC).", "r²SCAN single point, 7 runs (11 atoms): from 11 s (100 k-points, light settings) to 25 s (100 k-points, spin-polarised, light settings) on 4 vCPUs (AMD EPYC), summing to 2.0 min.", "r²SCAN single point, 2 runs (22 atoms, spin-polarised, light settings): 12 s (50 k-points) and 18 s (75 k-points) on 16 vCPUs (AMD EPYC).", "r²SCAN relaxation (11 atoms, 128 k-points, 5 steps): 13 s on 16 vCPUs (AMD EPYC).", "r²SCAN single point with band energies (11 atoms, 144 k-points, bands at 102 k-points): 14 s on 16 vCPUs (AMD EPYC).", "r²SCAN single point with density of states (11 atoms, 72 k-points, 576-point k-mesh for the density of states): 24 s on 4 vCPUs (AMD EPYC).", "r²SCAN+SOC single point with density of states (11 atoms, 72 k-points, 576-point k-mesh for the density of states): 28 s on 16 vCPUs (AMD EPYC).", "Together these used 33 vCPU-minutes."]}}